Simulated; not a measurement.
{"formula": "Sc2AuSi3", "space_group": "Fmmm", "property": "relaxed structure and formation energy", "method": {"name": "r²SCAN", "program": "our DFT code", "known_error": "On alloys and other crystals with few anions or none in our tests, it missed measured formation enthalpies by 0.05 eV per atom and volumes by 1.5% on average. Its competing phases and elements may have used any of our builds. Put on one zero, their energies agreed within 0.13 meV per atom in nine of ten, but about one magnetic run in fifty ended in another state."}, "notes": ["A learned potential took the relaxation's first steps, and DFT finished it. No distortion of lower symmetry was looked for, except any that an order of spins or orbitals brings, so the crystal may be unstable against one.", "The values with spin–orbit coupling rest on a further run, with no atom moved. All the others leave it out. In our tests on six compounds, our DFT code and VASP differed by 0.01 eV per atom on average in the coupling's effect on the formation energy.", "The hull is built from a list of measured and predicted phases of these elements, in the same method. Most of those were relaxed by a learned potential and then loosely by DFT, which in a few left the potential's cell as it was.", "In our tests the cohesive energies of 22 transition metals missed by 0.4 eV per atom on average, and a compound carries its elements' errors in proportion.", "The states at the Fermi level are averaged over about 0.1 eV.", "A label such as Sc1 counts that element's sites, in the structure's order.", "The formation energy is relative to hcp Sc (ferromagnetic in r²SCAN, unlike the real metal; the moments lower that metal by about 40 meV per Sc atom), fcc Au and diamond Si.", "Our list of phases has no other structure of this formula, so none was compared."], "values": {"formation_energy_eV_per_atom": -0.653, "energy_above_hull_meV_per_atom": 39, "cohesive_energy_eV_per_atom": 4.9, "band_gap_eV": 0.0, "states_at_fermi_level_per_eV_per_atom": 0.33, "unenhanced_sommerfeld_coefficient_mJ_per_K2_per_mol_of_atoms": 0.79, "density_g_per_cm3": 5.81, "volume_Å3_per_atom": 17.69, "magnetic_order": "none", "formation_energy_with_spin_orbit_eV_per_atom": -0.672, "band_gap_with_spin_orbit_eV": 0.0, "states_at_fermi_level_with_spin_orbit_per_eV_per_atom": 0.33, "dimensions_of_bonding": 3, "is_polar": false, "nearest_neighbours_Å": {"Si–Si": 2.28, "Au–Si": 2.35, "Sc–Si": 2.92, "Sc–Au": 2.99}, "neighbours": {"Sc1": "4 Au at 2.99 Å and 8 Si (4 at 3.01 and 4 at 3.02 Å)", "Sc2": "10 Si (2 at 2.92, 4 at 2.93 and 4 at 3.05 Å), 2 Au at 3.05 Å and 1 Sc at 3.67 Å", "Au": "3 Si (2 at 2.35 and 1 at 2.36 Å) and 6 Sc (4 at 2.99 and 2 at 3.05 Å)", "Si1": "2 Si at 2.28 Å, 1 Au at 2.36 Å and 6 Sc (2 at 2.92 and 4 at 3.01 Å)", "Si2": "2 Si at 2.28 Å, 1 Au at 2.35 Å and 6 Sc (2 at 2.93, 2 at 3.02 and 2 at 3.05 Å)"}, "lowest_mixture_of_other_formulas": [{"formula": "ScAuSi", "space_group": "P-6m2", "share_of_atoms": 0.5, "formation_energy_eV_per_atom": -0.805, "structure_is_from": "the Materials Project"}, {"formula": "ScSi", "space_group": "Cmcm", "share_of_atoms": 0.333, "formation_energy_eV_per_atom": -0.87, "structure_is_from": "the Materials Project"}, {"formula": "Si", "share_of_atoms": 0.167}], "energy_above_that_mixture_meV_per_atom": 39}, "structure": {"cell": {"a": 7.619, "b": 8.007, "c": 13.919}, "sites": [["Sc", "8f", 0.25, 0.25, 0.25], ["Sc", "8g", 0.2412, 0, 0], ["Au", "8i", 0, 0, 0.3329], ["Si", "8i", 0, 0, 0.1635], ["Si", "16m", 0, 0.2467, 0.0819]], "relaxed_in": "r²SCAN", "before_relaxation": {"source": "a calculated one from the Alexandria database", "space_group": "Fmmm", "cell": {"a": 7.544, "b": 8.086, "c": 14.001}, "sites": [["Sc", "8f", 0.25, 0.25, 0.25], ["Sc", "8g", 0.2409, 0, 0], ["Au", "8i", 0, 0, 0.3333], ["Si", "8i", 0, 0, 0.163], ["Si", "16m", 0, 0.246, 0.0818]]}}, "notes_on_the_results": {"notes": ["No lower state came from starting with parallel spins."]}, "run_times": {"relaxation_and_ground_state": ["The learned potential PET-MAD, first guess at the structure, which DFT may not use (12 atoms): 12 s on 4 vCPUs (AMD EPYC).", "Our DFT code, r²SCAN single point, 4 runs (12 atoms): from 11 s (189 k-points, light settings) to 20 s (189 k-points, spin-polarised, light settings) on 4 vCPUs (AMD EPYC), summing to 64 s.", "Our DFT code, r²SCAN single point (12 atoms, 432 k-points): 8 s on 16 vCPUs (AMD EPYC).", "Our DFT code, r²SCAN relaxation (12 atoms, 192 k-points, 5 steps): 11 s on 16 vCPUs (AMD EPYC).", "Our DFT code, r²SCAN single point with band energies (12 atoms, 200 k-points, bands at 193 k-points): 6 s on 16 vCPUs (AMD EPYC).", "Our DFT code, r²SCAN single point with density of states (12 atoms, 128 k-points, 1,024-point k-mesh for the density of states): 14 s on 16 vCPUs (AMD EPYC).", "Our DFT code, r²SCAN+SOC single point with density of states (12 atoms, 128 k-points, 1,024-point k-mesh for the density of states): 20 s on 16 vCPUs (AMD EPYC).", "Together these used 21 vCPU-minutes."]}}